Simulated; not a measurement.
{"formula": "C18H18O2S2", "space_group": "P2_1/c", "property": "electric field gradients and quadrupole couplings", "method": {"name": "r²SCAN+rVV10", "program": "dft", "known_error": "In our tests on 74 crystals, 83 quadrupole couplings of various elements lay typically 10% from the measured ones, and within 25% four times in five, though small ones can be far off."}, "notes": ["The gradients are for atoms at rest. Vzz is the tensor's principal value of largest size. A coupling is the size of eQVzz/h, for the isotope's tabulated quadrupole moment Q (Stone, IAEA, INDC(NDS)-0833, 2021). A site's number counts its element's sites in the structure's order.", "Our tests had no ²H. Where water or a CH₃, NH₃ or NH₄ group turns, a measured coupling is an average, and can be far smaller.", "The remaining notes are on the crystal's structure and ground state.", "In a crystal of molecules, the gap in r²SCAN+rVV10 was typically 35 to 45% narrower than by G₀W₀ in our tests."], "caution": "Some of these results are doubtful; see the notes after them.", "values": {"sites": {"C1": {"Vzz_1e21_V_per_m2": -0.72, "asymmetry": 0.99}, "C2": {"Vzz_1e21_V_per_m2": 2.76, "asymmetry": 0.28}, "C3": {"Vzz_1e21_V_per_m2": 3.66, "asymmetry": 0.59}, "C4": {"Vzz_1e21_V_per_m2": 3.26, "asymmetry": 0.14}, "C5": {"Vzz_1e21_V_per_m2": 2.1, "asymmetry": 0.74}, "C6": {"Vzz_1e21_V_per_m2": 3.11, "asymmetry": 0.05}, "C7": {"Vzz_1e21_V_per_m2": 3.19, "asymmetry": 0.12}, "C8": {"Vzz_1e21_V_per_m2": 3.56, "asymmetry": 0.04}, "C9": {"Vzz_1e21_V_per_m2": 2.95, "asymmetry": 0.13}, "H1": {"Vzz_1e21_V_per_m2": 2.68, "asymmetry": 0.03, "isotope": "2H", "quadrupole_coupling_size_MHz": 0.185, "highest_NQR_line_MHz": 0.14}, "H2": {"Vzz_1e21_V_per_m2": 2.72, "asymmetry": 0.05, "isotope": "2H", "quadrupole_coupling_size_MHz": 0.188, "highest_NQR_line_MHz": 0.143}, "H3": {"Vzz_1e21_V_per_m2": 2.71, "asymmetry": 0.03, "isotope": "2H", "quadrupole_coupling_size_MHz": 0.187, "highest_NQR_line_MHz": 0.142}, "H4": {"Vzz_1e21_V_per_m2": 2.78, "asymmetry": 0.05, "isotope": "2H", "quadrupole_coupling_size_MHz": 0.192, "highest_NQR_line_MHz": 0.147}, "H5": {"Vzz_1e21_V_per_m2": 2.86, "asymmetry": 0.06, "isotope": "2H", "quadrupole_coupling_size_MHz": 0.197, "highest_NQR_line_MHz": 0.151}, "H6": {"Vzz_1e21_V_per_m2": 2.93, "asymmetry": 0.07, "isotope": "2H", "quadrupole_coupling_size_MHz": 0.202, "highest_NQR_line_MHz": 0.155}, "H7": {"Vzz_1e21_V_per_m2": 2.88, "asymmetry": 0.04, "isotope": "2H", "quadrupole_coupling_size_MHz": 0.199, "highest_NQR_line_MHz": 0.151}, "H8": {"Vzz_1e21_V_per_m2": 2.85, "asymmetry": 0.05, "isotope": "2H", "quadrupole_coupling_size_MHz": 0.197, "highest_NQR_line_MHz": 0.15}, "H9": {"Vzz_1e21_V_per_m2": 2.9, "asymmetry": 0.07, "isotope": "2H", "quadrupole_coupling_size_MHz": 0.201, "highest_NQR_line_MHz": 0.154}, "O": {"Vzz_1e21_V_per_m2": -14.7, "asymmetry": 0.03, "Vzz_axis": "at 87° to its shortest bond (to C)", "isotope": "17O", "quadrupole_coupling_size_MHz": 9.07, "highest_NQR_line_MHz": 2.72}, "S": {"Vzz_1e21_V_per_m2": -17.8, "asymmetry": 0.98, "isotope": "33S", "quadrupole_coupling_size_MHz": 29.8, "highest_NQR_line_MHz": 17.1}}}, "structure": {"cell": {"a": 13.012, "b": 4.807, "c": 12.99, "beta": 107.2}, "sites": [["C", "4e", 0.0195, 0.0885, 0.4607], ["C", "4e", 0.0912, 0.5793, 0.9101], ["C", "4e", 0.2457, 0.2043, 0.8972], ["C", "4e", 0.2736, 0.5067, 0.2296], ["C", "4e", 0.3004, 0.011, 0.8417], ["C", "4e", 0.323, 0.7037, 0.1823], ["C", "4e", 0.3803, 0.6629, 0.4055], ["C", "4e", 0.3997, 0.6176, 0.7459], ["C", "4e", 0.4297, 0.6413, 0.8577], ["H", "4e", 0.0495, 0.6696, 0.1028], ["H", "4e", 0.0487, 0.7603, 0.8671], ["H", "4e", 0.0645, 0.2685, 0.5028], ["H", "4e", 0.1637, 0.6507, 0.9708], ["H", "4e", 0.2157, 0.1349, 0.6786], ["H", "4e", 0.302, 0.7172, 0.0954], ["H", "4e", 0.4021, 0.6408, 0.4923], ["H", "4e", 0.4368, 0.4621, 0.7081], ["H", "4e", 0.4919, 0.507, 0.9069], ["O", "4e", 0.2725, 0.2339, 0.9946], ["S", "4e", 0.1336, 0.1139, 0.3106]], "relaxed_in": "r²SCAN+rVV10", "starting_structure": "a measured one from the Crystallography Open Database"}, "ground_state": {"method": "r²SCAN+rVV10", "program": "dft", "energy_above_hull_meV_per_atom": 146, "magnetic_order": "none"}, "notes_on_the_results": {"notes": ["Among the atoms of O, Vzz lies along 2 different directions.", "By Löwdin's projections, O's p orbital along the axis of Vzz holds 1.80 electrons, and the two across it 1.47 each on average. These counts move charge from anions to cations, so they compare only between sites with like neighbours, and to about 0.03 electron. In our tests such counts followed large changes of a gradient, but not always those of about 10%.", "Where the asymmetry is near 1, Vzz's sign and axis say little.", "The remaining notes are on the crystal's structure and ground state.", "Its volume ends 5% smaller than in the measured structure from which it began. The calculation leaves out thermal and zero-point expansion."]}, "run_times": {"this_property": ["r²SCAN+rVV10 single point with electric field gradients (80 atoms, 48 k-points): 18 s on 16 vCPUs (AMD EPYC).", "r²SCAN+rVV10 single point (80 atoms, 48 k-points): 25 s on 16 vCPUs (AMD EPYC).", "Together these used 11 vCPU-minutes."]}}